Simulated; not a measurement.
{"formula": "La3Zn2Al3", "space_group": "Cmcm", "property": "Bader charges", "method": {"name": "r²SCAN, with Bader's analysis of the density", "program": "our DFT code", "known_error": "In our tests on over 100 crystals, our DFT code's and VASP's mean charges of an element differed by 0.01 e in the median, and by about 0.3 e at most, in perchlorates, where our DFT code's match a calculation with all the electrons."}, "notes": ["Sites are numbered by element in the order of the structure's list, and are given only where an element's atoms differ by 0.05 e or more.", "A Bader charge is not an oxidation state: in a salt it's usually smaller, and in an alloy it also counts how the atoms share the space.", "Our own script averages the atoms' charges, and gives any maximum of the density on a bond between two like atoms of a non-metal or metalloid to those atoms.", "Electrons between the atoms, as in an electride, count as an atom's unless the density has a maximum there."], "structure": {"cell": {"a": 4.694, "b": 10.895, "c": 15.408}, "sites": [["La", "4c", 0, 0.1148, 0.25], ["La", "8f", 0, 0.3959, 0.1076], ["Zn", "8f", 0, 0.3024, 0.5972], ["Al", "4c", 0, 0.8151, 0.25], ["Al", "8f", 0, 0.1138, 0.0353]], "relaxed_in": "r²SCAN", "starting_structure": "a calculated one from the Alexandria database"}, "values": {"mean_charges_e": {"La": 1.23, "Zn": -1.08, "Al": -0.51}, "charges_of_unlike_sites_e": {"La1": 1.16, "La2": 1.26, "Al1": -0.88, "Al2": -0.32}, "mean_basin_volumes_Å3": {"La": 25.6, "Zn": 23.9, "Al": 24.2}}, "ground_state": {"method": "r²SCAN", "program": "our DFT code", "energy_above_hull_meV_per_atom": 23, "magnetic_order": "none"}, "run_times": {"this_property": ["Our DFT code, r²SCAN single point with Bader charges (16 atoms, 288 k-points): 20 s on 16 vCPUs (AMD EPYC)."]}}